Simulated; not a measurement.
{"material": "amorphous SiO₂/largely crystalline HfO₂ with an oxide layer of 75% Zr and 25% Ce", "family": "dipole layers between amorphous silica and largely crystalline hafnia", "design": {"dopant": "Ce", "codopant": "Zr", "share": 75}, "added_cations_1e14_per_cm2": {"Ce": 1.81, "Zr": 5.44}, "method": "Learned potentials made this structure. NEP89 quenched the two films, and PET-MAD relaxed them, and then, with every mass set to 25 u, melted the middle of the stack at 5000 K, held it at 3200 K for 4.5 ps, cooled it to 1400 K in 9 ps and then to 100 K, and relaxed it. r²SCAN at 500 eV (PAW, Γ point, dipole correction) then relaxed it for up to 12 steps, towards 0.12 eV/Å. Atoms tagged 0 stayed where the potentials put them, and those tagged 2 moved as one body. The undoped stacks' and crystalline oxides' values were calculated beforehand in the DFT code, with the same PAW files. A threshold shift is the vacuum step of a blank, which is the same stack with a layer of HfO₂, less this stack's.", "check_against_measurements": "This method missed its check: for six elements, differences between mean shifts were 0.32 V off, where 0.25 was allowed and predicting no change gives 0.44. That supports a large change's direction, and not its size. The other quantities are unchecked. No measured shift was compared for Ce. No measured shift was compared for Zr.", "limits": "There is no silicon channel, gate metal or fixed charge, and the layer was put at the interface by hand. The potentials have no explicit long-range electrostatics. PET-MAD's energies favour large dipoles more than r²SCAN's do, so it probably exaggerates differences between layers. The slab's free faces can set its gap. The melt's height is fixed by an assumed volume for each oxide, which the added thickness mostly repeats.", "note": "This is one small glass. Its step scatters from glass to glass by 0.6 to 1.2 V, depending on the layer, so only the mean of many is a prediction. A state's shares are as the DFT code divides it among the atoms, and another division would give other shares.", "zero_of_the_shifts": "The blank only adds HfO₂ to HfO₂, which should shift nothing, yet its vacuum step lies 0.26 ± 0.05 V from that of the stack with no layer, for an unknown cause. So the zero of these shifts is unsure by about that much, and those from the blank were mostly more negative than the measured ones.", "threshold_shift_of_all_cells_V": {"mean": -0.289, "standard_error": 0.06, "cells": 124, "mean_from_the_stack_with_no_layer": -0.02}, "r2SCAN": {"vacuum_step_hafnia_less_silica_eV": -0.743, "slab_gap_eV": 0.653, "highest_filled_state_shares": {"Si": 0.0, "O": 0.94, "Hf": 0.06, "Zr": 0.0, "Ce": 0.0}, "lowest_empty_state_shares": {"Si": 0.0, "O": 0.05, "Hf": 0.0, "Zr": 0.0, "Ce": 0.95}, "threshold_shift_V": -1.189, "largest_force_left_eV_per_angstrom": 0.087, "dopants": {"Ce": {"effective_coordination_number": 4.57, "oxygen_bond_angstrom": 2.208, "share_of_its_oxygens_on_Si": 0.4, "share_of_its_oxygens_on_Hf": 0.6}, "Zr": {"effective_coordination_number": 5.44, "oxygen_bond_angstrom": 2.091, "share_of_its_oxygens_on_Si": 0.28, "share_of_its_oxygens_on_Hf": 0.68}}, "Si_O_Si_bridges": 42, "oxygens_on_one_Si": 12, "O_O_bonds": 0}, "structure_from_the_learned_potentials": {"cell_angstrom": [10.5, 10.5, 29.0], "elements": "Si O O O O Si Si O O O Si O Si O O Si Si O Si Si O O O O O O O Si O O Si O O O O O O O Si O Si Si O O Si O Si O O O O Si O O O O Si O O O Si O O Si O O Si O O Si Si Si O Hf Hf O O O O O O O O Hf O Hf O O O O O Hf O Hf O Hf O O O O O Hf Hf O O Hf Hf O O O O O Hf Hf O O O O Hf Hf O O O O Hf Hf O O O O Hf Hf O O Hf Hf O Hf Hf O O O Hf O O O O O Zr O Ce O Zr O Ce O Zr O O Zr O O O Zr O O Zr O", "tags": "000001011011011100101010101100101100001101100101011011011110000110100100221222121111112221212121122121112212111222111122122112111222222112212211111111111111111111111111", "positions_angstrom": [[2.89, 8.423, 5.65], [7.888, 6.806, 5.999], [8.286, 2.009, 6.977], [9.665, 8.575, 5.502], [4.387, 8.602, 5.075], [10.299, 1.851, 14.534], [6.776, 9.222, 8.532], [4.214, 3.475, 9.584], [7.25, 6.179, 10.324], [8.072, 8.752, 7.668], [1.933, 2.056, 12.488], [9.708, 5.292, 10.846], [1.938, 3.24, 6.717], [7.709, 10.492, 9.17], [0.397, 6.2, 14.594], [8.84, 6.115, 9.751], [1.843, 8.073, 8.191], [3.144, 2.26, 6.238], [0.144, 8.482, 10.446], [1.388, 6.0, 6.192], [6.116, 1.954, 10.393], [4.971, 0.527, 5.485], [2.693, 3.114, 13.449], [1.742, 9.541, 5.293], [6.368, 7.913, 12.168], [8.966, 5.626, 8.187], [9.456, 7.622, 9.751], [6.051, 7.238, 10.728], [0.643, 9.047, 7.65], [0.4, 2.81, 6.413], [9.223, 0.586, 9.58], [2.182, 4.626, 5.954], [2.693, 0.632, 12.767], [7.29, 2.703, 12.607], [7.006, 9.18, 5.24], [5.868, 2.868, 5.929], [1.496, 6.551, 7.724], [10.315, 5.756, 5.895], [3.59, 10.465, 13.951], [6.075, 8.438, 9.68], [8.16, 8.385, 6.074], [7.311, 1.589, 11.432], [8.751, 1.693, 10.67], [10.125, 0.452, 6.023], [8.85, 5.644, 6.563], [2.03, 2.462, 10.886], [0.329, 9.528, 6.112], [3.953, 1.068, 15.145], [4.987, 1.571, 7.989], [0.358, 1.966, 12.976], [4.913, 9.829, 13.286], [9.874, 1.693, 6.994], [10.17, 10.01, 10.341], [7.057, 0.082, 12.002], [2.157, 7.042, 5.215], [7.322, 9.13, 14.189], [6.415, 9.387, 12.891], [2.504, 4.992, 10.677], [1.647, 8.223, 9.785], [5.635, 9.435, 7.405], [4.702, 1.822, 6.396], [6.578, 3.609, 8.291], [3.113, 8.473, 7.267], [3.646, 5.724, 11.64], [5.246, 4.435, 14.824], [1.97, 3.516, 8.302], [2.618, 3.578, 9.828], [10.328, 1.296, 8.479], [8.047, 4.34, 6.099], [5.503, 2.655, 9.096], [7.188, 3.207, 6.821], [5.518, 9.542, 5.792], [3.506, 2.148, 22.097], [0.005, 0.678, 23.49], [1.78, 7.347, 18.543], [7.001, 2.148, 22.102], [5.25, 4.635, 23.867], [5.256, 7.076, 23.918], [8.403, 5.925, 19.481], [5.257, 9.885, 23.863], [0.266, 8.886, 18.254], [7.044, 6.794, 16.4], [8.866, 8.76, 20.229], [3.547, 9.946, 19.763], [2.176, 3.021, 16.808], [10.403, 4.816, 19.758], [0.002, 4.676, 21.91], [10.5, 7.399, 22.105], [0.011, 9.927, 21.906], [8.638, 0.737, 19.797], [1.758, 9.882, 23.861], [6.302, 4.75, 16.567], [3.503, 4.676, 21.912], [5.114, 0.996, 17.198], [0.003, 2.15, 22.104], [6.745, 4.644, 19.731], [1.895, 8.674, 20.238], [3.504, 7.397, 22.108], [8.751, 4.635, 23.866], [8.714, 3.445, 20.181], [7.008, 7.395, 22.099], [1.639, 2.258, 18.604], [9.008, 7.499, 18.469], [8.673, 6.281, 13.241], [1.758, 1.824, 23.914], [3.506, 0.678, 23.489], [2.751, 7.033, 14.843], [8.75, 7.08, 23.925], [7.214, 8.591, 18.332], [9.73, 6.081, 16.999], [7.802, 4.761, 15.184], [3.51, 9.922, 21.907], [7.004, 5.929, 23.494], [8.752, 3.265, 22.392], [5.421, 3.4, 20.308], [2.6, 5.114, 15.486], [4.458, 7.121, 15.774], [0.158, 6.79, 19.604], [7.002, 0.68, 23.493], [8.753, 8.515, 22.39], [5.372, 0.537, 19.156], [1.751, 4.632, 23.866], [8.758, 9.888, 23.858], [5.658, 5.802, 18.308], [8.719, 2.239, 18.434], [1.753, 8.513, 22.39], [1.654, 5.386, 18.236], [5.273, 8.817, 20.322], [10.334, 3.533, 18.089], [5.251, 1.828, 23.92], [5.253, 3.267, 22.392], [5.256, 8.513, 22.391], [1.747, 7.074, 23.92], [7.004, 9.925, 21.909], [10.499, 5.928, 23.496], [6.982, 9.919, 19.832], [1.443, 3.454, 20.189], [1.754, 3.266, 22.39], [3.501, 5.927, 23.497], [1.705, 7.666, 16.499], [8.752, 1.828, 23.919], [7.005, 4.673, 21.911], [0.018, 10.177, 19.833], [3.133, 0.65, 17.884], [10.372, 3.324, 15.2], [5.764, 9.723, 16.431], [0.913, 0.854, 15.24], [2.762, 9.209, 14.629], [8.783, 6.698, 15.285], [7.389, 1.065, 17.313], [1.528, 9.924, 16.502], [2.735, 6.426, 12.823], [0.779, 4.714, 16.4], [1.809, 0.715, 20.013], [6.773, 4.646, 13.188], [0.29, 7.934, 11.967], [7.867, 10.113, 15.835], [5.046, 2.948, 16.814], [4.51, 6.749, 10.681], [3.554, 3.292, 15.267], [3.605, 8.436, 18.288], [7.372, 3.731, 17.962], [4.882, 4.833, 12.207], [5.446, 7.783, 17.368], [0.057, 1.032, 18.135], [8.911, 1.047, 14.838], [0.042, 6.103, 12.557], [9.106, 8.609, 16.223]]}, "structure_after_r2SCAN": {"cell_angstrom": [10.5, 10.5, 29.0], "elements": "Si O O O O Si Si O O O Si O Si O O Si Si O Si Si O O O O O O O Si O O Si O O O O O O O Si O Si Si O O Si O Si O O O O Si O O O O Si O O O Si O O Si O O Si O O Si Si Si O Hf Hf O O O O O O O O Hf O Hf O O O O O Hf O Hf O Hf O O O O O Hf Hf O O Hf Hf O O O O O Hf Hf O O O O Hf Hf O O O O Hf Hf O O O O Hf Hf O O Hf Hf O Hf Hf O O O Hf O O O O O Zr O Ce O Zr O Ce O Zr O O Zr O O O Zr O O Zr O", "tags": "000001011011011100101010101100101100001101100101011011011110000110100100221222121111112221212121122121112212111222111122122112111222222112212211111111111111111111111111", "positions_angstrom": [[2.89, 8.423, 5.65], [7.888, 6.806, 5.999], [8.286, 2.009, 6.977], [9.665, 8.575, 5.502], [4.387, 8.602, 5.075], [10.486, 1.665, 14.394], [6.776, 9.222, 8.532], [4.25, 3.507, 9.546], [7.314, 6.063, 10.298], [8.072, 8.752, 7.668], [2.081, 1.903, 12.352], [9.841, 5.221, 10.738], [1.938, 3.24, 6.717], [7.705, 10.504, 9.146], [0.598, 6.0, 14.41], [8.906, 6.081, 9.741], [1.843, 8.073, 8.191], [3.144, 2.26, 6.238], [0.161, 8.483, 10.453], [1.388, 6.0, 6.192], [6.109, 1.92, 10.384], [4.971, 0.527, 5.485], [2.843, 2.977, 13.288], [1.742, 9.541, 5.293], [6.426, 7.737, 12.11], [8.966, 5.626, 8.187], [9.466, 7.607, 9.782], [6.101, 7.12, 10.649], [0.643, 9.047, 7.65], [0.4, 2.81, 6.413], [9.23, 0.578, 9.565], [2.182, 4.626, 5.954], [2.879, 0.492, 12.573], [7.264, 2.542, 12.617], [7.006, 9.18, 5.24], [5.868, 2.868, 5.929], [1.496, 6.551, 7.724], [10.315, 5.756, 5.895], [3.752, 10.342, 13.78], [6.148, 8.366, 9.662], [8.16, 8.385, 6.074], [7.315, 1.488, 11.39], [8.752, 1.694, 10.643], [10.125, 0.452, 6.023], [8.85, 5.644, 6.563], [2.124, 2.335, 10.765], [0.329, 9.528, 6.112], [4.122, 0.935, 14.962], [4.987, 1.571, 7.989], [0.517, 1.773, 12.835], [5.076, 9.68, 13.174], [9.874, 1.693, 6.994], [10.165, 10.002, 10.342], [7.138, -0.064, 11.853], [2.157, 7.042, 5.215], [7.556, 8.989, 14.013], [6.566, 9.233, 12.781], [2.505, 4.911, 10.671], [1.659, 8.23, 9.78], [5.635, 9.435, 7.405], [4.702, 1.822, 6.396], [6.578, 3.609, 8.291], [3.113, 8.473, 7.267], [3.73, 5.648, 11.522], [5.463, 4.375, 14.634], [1.97, 3.516, 8.302], [2.653, 3.524, 9.786], [10.328, 1.296, 8.479], [8.047, 4.34, 6.099], [5.52, 2.644, 9.089], [7.188, 3.207, 6.821], [5.518, 9.542, 5.792], [3.8, 2.011, 21.86], [0.3, 0.54, 23.253], [2.069, 7.194, 18.341], [7.296, 2.01, 21.864], [5.545, 4.498, 23.629], [5.551, 6.939, 23.68], [8.665, 5.814, 19.258], [5.552, 9.747, 23.626], [0.57, 8.766, 18.038], [7.238, 6.645, 16.104], [9.135, 8.632, 19.981], [3.831, 9.803, 19.549], [2.442, 2.877, 16.587], [10.679, 4.678, 19.542], [0.297, 4.538, 21.672], [10.794, 7.262, 21.867], [0.305, 9.789, 21.668], [8.917, 0.61, 19.58], [2.052, 9.744, 23.623], [6.564, 4.588, 16.366], [3.797, 4.539, 21.674], [5.396, 0.862, 16.992], [0.298, 2.013, 21.866], [7.037, 4.505, 19.517], [2.192, 8.515, 20.015], [3.798, 7.259, 21.87], [9.046, 4.498, 23.628], [8.998, 3.317, 19.942], [7.302, 7.258, 21.861], [1.931, 2.129, 18.395], [9.301, 7.368, 18.253], [8.886, 6.154, 13.068], [2.052, 1.686, 23.676], [3.801, 0.54, 23.251], [2.967, 6.908, 14.688], [9.044, 6.942, 23.687], [7.512, 8.502, 18.029], [9.96, 5.9, 16.804], [8.03, 4.589, 14.951], [3.804, 9.784, 21.669], [7.298, 5.792, 23.256], [9.046, 3.128, 22.155], [5.72, 3.252, 20.057], [2.829, 4.985, 15.281], [4.672, 7.047, 15.573], [0.431, 6.651, 19.377], [7.297, 0.542, 23.255], [9.048, 8.378, 22.152], [5.636, 0.39, 18.943], [2.046, 4.494, 23.628], [9.052, 9.751, 23.62], [5.93, 5.67, 18.073], [9.004, 2.101, 18.214], [2.047, 8.375, 22.152], [1.92, 5.245, 18.003], [5.574, 8.654, 20.059], [10.622, 3.383, 17.879], [5.546, 1.691, 23.682], [5.547, 3.13, 22.154], [5.551, 8.376, 22.153], [2.042, 6.937, 23.682], [7.298, 9.788, 21.671], [10.793, 5.79, 23.258], [7.264, 9.785, 19.593], [1.738, 3.328, 19.955], [2.049, 3.128, 22.152], [3.795, 5.79, 23.259], [1.918, 7.541, 16.305], [9.046, 1.691, 23.682], [7.299, 4.536, 21.673], [0.289, 10.056, 19.616], [3.408, 0.525, 17.674], [10.566, 3.132, 15.062], [5.986, 9.599, 16.205], [1.123, 0.686, 15.087], [2.91, 9.088, 14.446], [9.025, 6.542, 15.087], [7.639, 0.91, 17.138], [1.848, 9.806, 16.349], [2.828, 6.393, 12.669], [1.004, 4.55, 16.199], [2.088, 0.566, 19.785], [6.948, 4.586, 13.016], [0.368, 7.92, 11.958], [8.094, 9.905, 15.701], [5.324, 2.805, 16.55], [4.556, 6.65, 10.518], [3.793, 3.17, 15.063], [3.851, 8.332, 18.032], [7.656, 3.584, 17.74], [4.986, 4.799, 12.095], [5.712, 7.636, 17.164], [0.346, 0.896, 17.924], [9.112, 0.857, 14.692], [0.291, 6.022, 12.388], [9.37, 8.413, 16.03]]}, "run_times": ["melt and quench of 2 cells with the learned potential PET-MAD, 64 runs (168 atoms): 2,177 to 7,781 s each on 4 vCPUs (AMD EPYC, Intel Xeon).", "r²SCAN relaxation, 128 runs (168 atoms): 385 to 3,536 s each on 16 vCPUs (AMD EPYC, Intel Xeon).", "HSE06 single point, 4 runs (168 atoms): 550 to 2,776 s each on 16 vCPUs (AMD EPYC, Intel Xeon)."]}